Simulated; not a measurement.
{"formula": "BAs", "space_group": "F-43m", "property": "barrier to an ion's migration", "of": {"ion": "As", "charge": -3, "mechanism": "vacancy", "path": "the easiest"}, "method": {"name": "r²SCAN in a supercell, on paths from nudged elastic bands in the learned potential PET-MAD", "program": "The DFT code, with UPET 0.3.1 and ASE 3.30 for the paths", "known_error": "Ions with a charge of over 2, whose supercells err more, weren't tested against measurements, but plain r²SCAN missed 15 measured barriers of other vacancies by 0.12 eV on average."}, "notes": ["The remaining notes are on the crystal's structure and ground state.", "The gap in r²SCAN is typically 20 to 30% too narrow, by our tests."], "caution": "Some of these results are doubtful; see the notes after them.", "values": {"barrier_eV": null}, "structure": {"cell": {"a": 4.784}, "sites": [["B", "4a", 0, 0, 0], ["As", "4c", 0.25, 0.25, 0.25]], "relaxed_in": "r²SCAN", "starting_structure": "a measured one from the Crystallography Open Database"}, "ground_state": {"method": "r²SCAN", "program": "dft", "energy_above_hull_meV_per_atom": 19, "magnetic_order": "none"}, "notes_on_the_results": {"notes": ["No barrier is given, since with the charge of As as a simple ion, the vacancy's supercell has no gap left, so either that isn't its charge or the supercell is too small.", "The search ran in the learned potential PET-MAD, in a supercell of 54 atoms that repeats every 10.1 Å, with the crystal's lattice held. The vacancy is made by removing As³⁻, against a uniform background charge. As has covalent bonds here, so a real vacancy may take a lower charge.", "Energies are counted from the vacancy's lowest form, and the potential's values, with the same correction for the cell's size, are in brackets. Those come from structures that the potential relaxed and DFT didn't. The hop calculated in r²SCAN is one of 3.38 Å along ⟨110⟩, with its saddle at 3.66 eV (3.59).", "The potential's own energies, on structures that it relaxed and DFT didn't, give 3.59 eV. Taken as they stand, DFT's give a path in all three directions at 3.66 eV, which includes +0.03 eV for the cell's size, from structures that the potential relaxed and DFT didn't. That figure fails a check, so it may be far off, and doesn't count as a value.", "In the supercell the potential has 3.56 eV for the saddle that limits its own easiest path, and on the same structures, with no atom moved, a second potential, PET-OMat, has 3.32 eV."]}, "run_times": {"this_property": ["The learned potential PET-MAD, relaxations and nudged elastic bands for a vacancy's hops (53 atoms, at least 1 path, minima and saddles relaxed again with 323 atoms): 76 s on 16 vCPUs (AMD EPYC).", "The learned potential PET-MAD, finite-difference Hessian to precondition DFT's steps, 2 runs (53 atoms): 26 s each on 4 vCPUs (Intel Xeon).", "r²SCAN single point, 5 runs (53 atoms, 1 k-point, charged cell): 12 to 46 s each on 4 vCPUs, summing to 2.1 min.", "Together these used 32 vCPU-minutes."]}}